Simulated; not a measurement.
{"material": "Au(001) on V-ended V₃Si(001) (A15 structure)", "family": "metal films on silicides and a germanide", "design": {"metal": "Au(001)", "substrate": "V3Si(001):V"}, "interface": "Au(001) on V-ended V₃Si(001) (A15 structure)", "metal_structure": "fcc", "model": "A clean film on a clean face, at 0 K. It is strained to a common cell with at least six of its atoms to a layer, and never to a smaller one or a multiple of that, even where the two lattices match, so it usually meets the face at many different sites. The work of adhesion is the work to part them, or twice the metal's surface energy if that is less. The contact angle follows from it by the Young–Dupré equation.", "method": "r²SCAN+rVV10 with PAW at 450 eV, in the DFT code. The learned potential PET-MAD searched for the face's reconstruction and the film's placing, and DFT relaxed the lowest that it found, with the ceramic's lower half held and the film's outer layers rigid. There is no dipole correction. Each material's crystal and surface energy, and an insulator's band edges, were calculated once beforehand, and aren't among this design's timed runs.", "check_against_measurements": {"summary": "No measurement of wetting was found for these crystals, so the values are unchecked. On insulating oxides and halides, the same method's changes were 0.73 J/m² off, against 0.84 for predicting none.", "properties": {}}, "warnings": ["This face's ending names its highest atoms, or an ionic crystal's highest cation, which needn't make up its whole outer plane."], "caution": "Some of these results are doubtful; see the notes after them.", "work_of_adhesion_J_per_m2": 2.79, "work_to_part_J_per_m2": 3.64, "work_to_part_before_sides_relax_J_per_m2": 4.47, "work_to_part_by_PET_MAD_J_per_m2": 3.02, "given_back_as_sides_relax_J_per_m2": {"film": 0.6, "ceramic": 0.23}, "contact_angle_degrees": 0, "metal_surface_energy_J_per_m2": 1.39, "ceramic_surface_energy_mean_of_both_faces_J_per_m2": 2.97, "first_layer_above_highest_ceramic_atom_angstrom": 1.17, "first_layer_to_nearest_ceramic_atom": {"Au–V": {"least_angstrom": 2.62, "mean_angstrom": 2.67, "film_atoms": 13, "film_atoms_near_the_least": 13, "near_means_within_angstrom": 0.35}, "Au–Si": {"least_angstrom": 2.48, "mean_angstrom": 3.31, "film_atoms": 13, "film_atoms_near_the_least": 6, "near_means_within_angstrom": 0.35}}, "in_the_top_angstrom_of_a_cell_of_the_bare_face": "1 V", "area_angstrom2": 109.0, "film_principal_strains": [-0.0014, -0.0014], "angle_as_laid_between_film_shortest_in_plane_bond_and_face_shortest_repeat_degrees": 29.7, "k_mesh": [3, 3, 1], "crystals": ["V₃Si is indexed in Pm-3n, with a = 4.668 Å, as DFT relaxed it. It started from the Crystallography Open Database's entry 2300555, which PET-MAD relaxed first."], "structure_relaxed_by_PET_MAD": {"cell_angstrom": [[4.668, 9.337, 0.0], [-9.337, 4.668, 0.0], [0.0, 0.0, 27.126]], "elements": ["V", "V", "V", "V", "V", "V", "V", "V", "V", "V", "Si", "Si", "Si", "Si", "Si", "V", "V", "V", "V", "V", "V", "V", "V", "V", "V", "V", "V", "V", "V", "V", "Si", "Si", "Si", "Si", "Si", "V", "V", "V", "V", "V", "V", "V", "V", "V", "V", "V", "V", "V", "V", "V", "Si", "Si", "Si", "Si", "Si", "V", "V", "V", "V", "V", "V", "V", "V", "V", "V", "V", "V", "V", "V", "V", "Si", "Si", "Si", "Si", "Si", "V", "V", "V", "V", "V", "Au", "Au", "Au", "Au", "Au", "Au", "Au", "Au", "Au", "Au", "Au", "Au", "Au", "Au", "Au", "Au", "Au", "Au", "Au", "Au", "Au", "Au", "Au", "Au", "Au", "Au", "Au", "Au", "Au", "Au", "Au", "Au", "Au", "Au", "Au", "Au", "Au", "Au", "Au", "Au", "Au", "Au", "Au", "Au", "Au", "Au", "Au", "Au", "Au", "Au", "Au", "Au"], "positions_angstrom": [[-2.335, 8.184, 5.627], [-7.003, 3.515, 5.627], [-7.003, 8.184, 5.627], [2.333, 8.184, 5.627], [-2.335, 3.515, 5.627], [-2.335, 5.821, 5.628], [-2.335, 10.489, 5.628], [-7.004, 5.821, 5.628], [2.333, 5.821, 5.628], [2.333, 10.489, 5.628], [-4.669, 4.668, 5.5], [-4.669, 9.337, 5.5], [4.667, 9.337, 5.5], [-0.001, 4.668, 5.5], [-0.001, 9.337, 5.5], [-4.67, 7.003, 6.493], [-4.67, 11.671, 6.493], [-0.001, 2.334, 6.493], [-0.001, 7.003, 6.493], [-0.001, 11.671, 6.493], [-3.498, 4.668, 7.821], [-3.498, 9.337, 7.821], [-8.166, 4.668, 7.821], [1.17, 4.668, 7.821], [1.17, 9.337, 7.821], [-1.171, 4.668, 7.821], [-1.171, 9.336, 7.821], [-5.84, 4.668, 7.821], [-5.84, 9.336, 7.821], [3.497, 9.336, 7.821], [-2.335, 7.002, 7.857], [-2.335, 11.671, 7.857], [-7.003, 7.002, 7.857], [2.334, 7.002, 7.857], [-2.335, 2.334, 7.857], [-4.668, 7.003, 8.978], [-4.668, 11.671, 8.978], [0.0, 2.334, 8.978], [0.0, 7.003, 8.978], [-4.668, 2.334, 8.978], [-2.34, 8.162, 10.13], [-7.004, 3.512, 10.158], [-7.009, 8.172, 10.177], [2.342, 8.167, 10.133], [-2.336, 3.508, 10.171], [-2.34, 5.828, 10.176], [-2.34, 10.495, 10.116], [-7.006, 5.837, 10.174], [2.327, 5.828, 10.17], [-2.327, 1.168, 10.127], [-4.674, 4.676, 10.186], [-4.674, 9.327, 10.153], [0.004, 0.01, 10.164], [-0.006, 4.662, 10.19], [0.003, 9.334, 10.075], [-4.688, 7.002, 11.467], [-4.676, 11.671, 11.402], [0.01, 2.344, 11.47], [-0.004, 6.992, 11.454], [-4.659, 2.345, 11.428], [-3.528, 4.64, 12.524], [-3.473, 9.335, 12.426], [-8.243, 4.646, 12.528], [1.14, 4.707, 12.524], [1.161, 9.341, 12.293], [-1.144, 4.69, 12.556], [-1.156, 9.322, 12.273], [-5.824, 4.643, 12.531], [-5.774, 9.369, 12.479], [3.468, 9.338, 12.436], [-2.352, 7.02, 12.418], [-2.336, 11.646, 12.375], [-7.014, 7.001, 12.44], [2.331, 7.02, 12.436], [-2.32, 2.319, 12.412], [-4.766, 6.95, 13.802], [-4.671, 11.695, 13.68], [0.062, 2.419, 13.818], [-0.038, 7.235, 13.788], [-4.608, 2.054, 13.742], [0.044, 13.898, 15.024], [-4.237, 9.276, 14.957], [-6.866, 8.374, 14.773], [-2.212, 12.238, 14.797], [-4.447, 11.808, 16.297], [-7.019, 11.192, 14.974], [-9.384, 9.475, 15.1], [-2.501, 15.013, 14.878], [-5.193, 14.122, 14.975], [-8.011, 13.962, 14.937], [-2.385, 6.266, 14.806], [-7.009, 17.017, 14.854], [-1.482, 9.355, 14.877], [-1.955, 4.839, 17.393], [-0.631, 8.76, 17.427], [-3.154, 7.448, 17.209], [0.164, 12.903, 17.51], [-2.054, 11.165, 17.418], [-4.936, 9.597, 17.608], [-7.468, 8.394, 17.469], [-1.019, 15.514, 17.268], [-3.573, 14.103, 17.504], [-6.674, 12.731, 17.393], [-8.804, 10.908, 17.388], [-5.126, 16.391, 16.847], [-7.676, 15.295, 17.344], [0.74, 14.736, 19.576], [-2.851, 9.349, 19.576], [-5.365, 7.912, 19.576], [-1.774, 13.299, 19.576], [-4.288, 11.863, 19.576], [-6.801, 10.426, 19.576], [-9.315, 8.99, 19.576], [-3.21, 15.813, 19.576], [-5.724, 14.376, 19.576], [-8.238, 12.94, 19.576], [-1.415, 6.835, 19.576], [-7.16, 16.89, 19.576], [-0.337, 10.785, 19.576], [-1.953, 4.86, 21.626], [-0.876, 8.81, 21.626], [-3.39, 7.374, 21.626], [0.201, 12.76, 21.626], [-2.312, 11.324, 21.626], [-4.826, 9.888, 21.626], [-7.34, 8.451, 21.626], [-1.235, 15.274, 21.626], [-3.749, 13.838, 21.626], [-6.263, 12.401, 21.626], [-8.776, 10.965, 21.626], [-5.185, 16.352, 21.626], [-7.699, 14.915, 21.626]]}, "structure_relaxed_by_DFT": {"cell_angstrom": [[4.668, 9.337, 0.0], [-9.337, 4.668, 0.0], [0.0, 0.0, 27.126]], "elements": ["V", "V", "V", "V", "V", "V", "V", "V", "V", "V", "Si", "Si", "Si", "Si", "Si", "V", "V", "V", "V", "V", "V", "V", "V", "V", "V", "V", "V", "V", "V", "V", "Si", "Si", "Si", "Si", "Si", "V", "V", "V", "V", "V", "V", "V", "V", "V", "V", "V", "V", "V", "V", "V", "Si", "Si", "Si", "Si", "Si", "V", "V", "V", "V", "V", "V", "V", "V", "V", "V", "V", "V", "V", "V", "V", "Si", "Si", "Si", "Si", "Si", "V", "V", "V", "V", "V", "Au", "Au", "Au", "Au", "Au", "Au", "Au", "Au", "Au", "Au", "Au", "Au", "Au", "Au", "Au", "Au", "Au", "Au", "Au", "Au", "Au", "Au", "Au", "Au", "Au", "Au", "Au", "Au", "Au", "Au", "Au", "Au", "Au", "Au", "Au", "Au", "Au", "Au", "Au", "Au", "Au", "Au", "Au", "Au", "Au", "Au", "Au", "Au", "Au", "Au", "Au", "Au"], "positions_angstrom": [[-2.335, 8.184, 5.627], [-7.003, 3.515, 5.627], [-7.003, 8.184, 5.627], [2.333, 8.184, 5.627], [-2.335, 3.515, 5.627], [-2.335, 5.821, 5.628], [-2.335, 10.489, 5.628], [-7.004, 5.821, 5.628], [2.333, 5.821, 5.628], [2.333, 10.489, 5.628], [-4.669, 4.668, 5.5], [-4.669, 9.337, 5.5], [4.667, 9.337, 5.5], [-0.001, 4.668, 5.5], [-0.001, 9.337, 5.5], [-4.67, 7.003, 6.493], [-4.67, 11.671, 6.493], [-0.001, 2.334, 6.493], [-0.001, 7.003, 6.493], [-0.001, 11.671, 6.493], [-3.498, 4.668, 7.821], [-3.498, 9.337, 7.821], [-8.166, 4.668, 7.821], [1.17, 4.668, 7.821], [1.17, 9.337, 7.821], [-1.171, 4.668, 7.821], [-1.171, 9.336, 7.821], [-5.84, 4.668, 7.821], [-5.84, 9.336, 7.821], [3.497, 9.336, 7.821], [-2.335, 7.002, 7.857], [-2.335, 11.671, 7.857], [-7.003, 7.002, 7.857], [2.334, 7.002, 7.857], [-2.335, 2.334, 7.857], [-4.668, 7.003, 8.978], [-4.668, 11.671, 8.978], [0.0, 2.334, 8.978], [0.0, 7.003, 8.978], [-4.668, 2.334, 8.978], [-2.334, 8.158, 10.119], [-6.998, 3.501, 10.144], [-7.01, 8.167, 10.162], [2.338, 8.165, 10.121], [-2.331, 3.49, 10.167], [-2.335, 5.84, 10.16], [-2.328, 10.504, 10.106], [-6.996, 5.846, 10.159], [2.328, 5.843, 10.159], [-2.331, 1.175, 10.119], [-4.667, 4.682, 10.161], [-4.673, 9.327, 10.138], [0.011, 0.009, 10.148], [-0.005, 4.657, 10.171], [0.004, 9.339, 10.064], [-4.682, 7.013, 11.448], [-4.668, 11.667, 11.365], [0.009, 2.333, 11.45], [-0.007, 6.975, 11.42], [-4.651, 2.354, 11.387], [-3.521, 4.64, 12.482], [-3.46, 9.354, 12.403], [-8.235, 4.627, 12.517], [1.131, 4.701, 12.502], [1.12, 9.338, 12.309], [-1.144, 4.669, 12.526], [-1.116, 9.325, 12.298], [-5.81, 4.651, 12.489], [-5.768, 9.395, 12.479], [3.473, 9.321, 12.415], [-2.349, 7.021, 12.38], [-2.325, 11.647, 12.345], [-7.006, 7.003, 12.393], [2.336, 7.026, 12.403], [-2.323, 2.307, 12.399], [-4.779, 6.944, 13.808], [-4.658, 11.734, 13.639], [0.099, 2.432, 13.817], [-0.044, 7.28, 13.789], [-4.606, 1.93, 13.764], [0.062, 13.87, 14.967], [-4.288, 9.286, 14.927], [-6.896, 8.368, 14.726], [-2.192, 12.242, 14.76], [-4.434, 11.846, 16.249], [-7.006, 11.146, 14.927], [-9.392, 9.471, 15.097], [-2.467, 14.996, 14.824], [-5.195, 14.179, 14.985], [-7.99, 13.9, 14.942], [-2.383, 6.2, 14.724], [-7.0, 16.989, 14.831], [-1.552, 9.34, 14.887], [-1.989, 4.875, 17.315], [-0.571, 8.724, 17.338], [-3.102, 7.54, 17.013], [0.114, 12.89, 17.43], [-2.048, 11.101, 17.295], [-4.961, 9.626, 17.523], [-7.452, 8.332, 17.386], [-0.915, 15.56, 17.125], [-3.486, 14.145, 17.35], [-6.695, 12.753, 17.253], [-8.771, 10.875, 17.348], [-5.168, 16.401, 16.873], [-7.713, 15.322, 17.241], [0.734, 14.725, 19.432], [-2.858, 9.339, 19.432], [-5.371, 7.902, 19.432], [-1.78, 13.289, 19.432], [-4.294, 11.853, 19.432], [-6.808, 10.416, 19.432], [-9.322, 8.98, 19.432], [-3.217, 15.803, 19.432], [-5.73, 14.366, 19.432], [-8.244, 12.93, 19.432], [-1.421, 6.825, 19.432], [-7.167, 16.88, 19.432], [-0.344, 10.775, 19.432], [-1.96, 4.85, 21.482], [-0.882, 8.8, 21.482], [-3.396, 7.364, 21.482], [0.195, 12.75, 21.482], [-2.319, 11.314, 21.482], [-4.833, 9.877, 21.482], [-7.346, 8.441, 21.482], [-1.242, 15.264, 21.482], [-3.755, 13.828, 21.482], [-6.269, 12.391, 21.482], [-8.783, 10.955, 21.482], [-5.192, 16.341, 21.482], [-7.706, 14.905, 21.482]]}, "work_of_adhesion_is_capped": "The calculated work to part is larger than the metal's own work of cohesion, so the work of adhesion is the latter. The work to part is the interface's, and a margin of under about 0.1 J/m² doesn't settle which would break first.", "notes_on_the_results": {"warnings": ["The first layer's atoms have moved sideways against one another by 1.0 Å in rms, so that layer has turned or rearranged under the rest of the film, and the results are for that structure. In PET-MAD this placing takes 3.02 J/m² to part, against a median of 2.93 for all 16.", "The ceramic's top, from which the height is taken, is at its highest V, and 0.25 Å above the bare face's. Of the atoms in its outer 1 Å, 4 of 5 V have risen by 0.19 to 0.25 Å. The rest have kept their heights within 0.1 Å."]}, "run_times": ["search of a film's placings with PET-MAD (132 atoms): 215 s on 16 vCPUs (AMD EPYC).", "r²SCAN+rVV10 relaxation of a slab, 6 runs (52 to 132 atoms): 63 to 1,526 s each on 16 vCPUs (AMD EPYC, Intel Xeon)."]}